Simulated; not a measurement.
{"material": "amorphous SiO₂/largely crystalline HfO₂ with an oxide layer of 75% V and 25% Tc", "family": "dipole layers between amorphous silica and largely crystalline hafnia", "design": {"dopant": "Tc", "codopant": "V", "share": 75}, "added_cations_1e14_per_cm2": {"Tc": 1.81, "V": 5.44}, "method": "Learned potentials made this structure. NEP89 quenched the two films, and PET-MAD relaxed them, and then, with every mass set to 25 u, melted the middle of the stack at 5000 K, held it at 3200 K for 4.5 ps, cooled it to 1400 K in 9 ps and then to 100 K, and relaxed it. r²SCAN at 500 eV (PAW, Γ point, dipole correction) then relaxed it for up to 12 steps, towards 0.12 eV/Å. Atoms tagged 0 stayed where the potentials put them, and those tagged 2 moved as one body. The undoped stacks' and crystalline oxides' values were calculated beforehand in the DFT code, with the same PAW files. A threshold shift is the vacuum step of a blank, which is the same stack with a layer of HfO₂, less this stack's. In trials with Tc alone, no chain of bonds joined the silica to the hafnia in 8 of 11 cells. The shift of such a cell is that of two separate faces with the oxide between them, and not of a bonded gate stack.", "check_against_measurements": "This method missed its check: for six elements, differences between mean shifts were 0.32 V off, where 0.25 was allowed and predicting no change gives 0.44. That supports a large change's direction, and not its size. The other quantities are unchecked. No measured shift was compared for Tc. No measured shift was compared for V.", "limits": "There is no silicon channel, gate metal or fixed charge, and the layer was put at the interface by hand. The potentials have no explicit long-range electrostatics. PET-MAD's energies favour large dipoles more than r²SCAN's do, so it probably exaggerates differences between layers. The slab's free faces can set its gap. The melt's height is fixed by an assumed volume for each oxide, which the added thickness mostly repeats.", "note": "This is one small glass. Its step scatters from glass to glass by 0.6 to 1.2 V, depending on the layer, so only the mean of many is a prediction. A state's shares are as the DFT code divides it among the atoms, and another division would give other shares.", "zero_of_the_shifts": "The blank only adds HfO₂ to HfO₂, which should shift nothing, yet its vacuum step lies 0.26 ± 0.05 V from that of the stack with no layer, for an unknown cause. So the zero of these shifts is unsure by about that much, and those from the blank were mostly more negative than the measured ones. This layer's mean shift is negative from the blank and positive from the stack with no layer, so the calculation doesn't show which way it moves a threshold.", "r2SCAN": {"vacuum_step_hafnia_less_silica_eV": -1.807, "slab_gap_eV": 1.484, "highest_filled_state_shares": {"O": 0.94, "Si": 0.0, "Hf": 0.06, "V": 0.0, "Tc": 0.0}, "lowest_empty_state_shares": {"O": 0.46, "Si": 0.0, "Hf": 0.03, "V": 0.04, "Tc": 0.47}, "threshold_shift_V": 0.808, "largest_force_left_eV_per_angstrom": 0.075, "dopants": {"Tc": {"effective_coordination_number": 4.04, "oxygen_bond_angstrom": 1.738, "share_of_its_oxygens_on_Si": 0.11, "share_of_its_oxygens_on_Hf": 0.33}, "V": {"effective_coordination_number": 3.67, "oxygen_bond_angstrom": 1.7, "share_of_its_oxygens_on_Si": 0.18, "share_of_its_oxygens_on_Hf": 0.5}}, "Si_O_Si_bridges": 45, "oxygens_on_one_Si": 6, "O_O_bonds": 0}, "structure_from_the_learned_potentials": {"cell_angstrom": [10.5, 10.5, 31.0], "elements": "O O Si Si Si Si O Si O O O Si O O O O O O O O Si Si Si Si O O O O O O O Si O O O O O O Si O Si O O O Si Si Si Si O O Si Si Si O O O Si O O O O O O Si Si Si O O O O O O Hf O O O Hf O Hf O O Hf Hf O Hf O O O O Hf O Hf Hf O O O O O O O O O O O O O O O O Hf O O Hf Hf O Hf O O O O Hf Hf Hf O Hf Hf Hf Hf O O O O O O Hf O O O O Hf Hf O O Hf O O O O O V O O V O V O O O V V O O O O O V O O O Tc O Tc O O", "tags": "010000111110011101010010010000100010011011011011111011111011000100110000112111222221222122211122112221212111111212222112121212211211222112112121111111111111111111111111111111", "positions_angstrom": [[1.488, 1.186, 7.114], [3.61, 1.494, 9.982], [5.208, 3.607, 6.458], [2.001, 6.512, 8.679], [0.108, 1.765, 7.808], [2.524, 10.424, 6.888], [0.173, 3.699, 11.243], [7.962, 0.942, 12.142], [3.278, 3.312, 11.799], [3.862, 0.638, 12.426], [6.865, 2.121, 12.182], [10.142, 4.735, 8.108], [2.964, 9.984, 8.407], [9.636, 8.746, 10.556], [4.686, 9.637, 10.417], [7.876, 0.113, 13.528], [0.076, 7.246, 5.314], [8.736, 7.863, 12.866], [6.92, 10.474, 6.327], [7.141, 7.957, 10.675], [5.449, 0.636, 6.66], [6.545, 5.991, 6.6], [4.101, 4.702, 11.68], [3.738, 6.014, 6.323], [5.057, 3.62, 8.074], [6.592, 3.766, 10.085], [7.717, 6.801, 5.844], [5.443, 2.107, 5.981], [2.614, 6.814, 5.49], [1.752, 9.341, 5.956], [2.277, 7.146, 10.123], [5.653, 4.68, 9.138], [9.348, 0.839, 7.299], [1.266, 7.563, 7.683], [3.527, 10.486, 16.262], [9.539, 5.99, 7.288], [3.376, 6.123, 7.908], [3.232, 8.526, 12.245], [9.419, 4.675, 10.9], [9.103, 8.836, 6.429], [4.371, 9.64, 12.021], [0.128, 1.712, 9.429], [10.342, 3.314, 7.328], [9.426, 1.538, 11.857], [6.782, 3.658, 11.69], [9.23, 7.217, 6.244], [3.091, 1.745, 11.501], [7.847, 10.249, 15.101], [4.488, 5.184, 10.162], [9.116, 4.412, 9.324], [0.181, 2.09, 11.016], [4.172, 0.146, 9.286], [2.412, 7.232, 11.744], [8.213, 4.365, 11.938], [9.738, 6.224, 11.008], [0.924, 7.463, 12.336], [9.922, 7.64, 11.752], [7.96, 9.428, 8.524], [1.516, 1.441, 11.617], [7.628, 10.479, 10.895], [6.523, 4.466, 6.032], [3.907, 4.44, 5.895], [3.986, 0.092, 6.141], [8.12, 9.167, 10.095], [1.427, 7.761, 6.066], [8.323, 10.082, 7.097], [5.505, 4.328, 12.418], [3.174, 5.891, 12.278], [5.176, 6.732, 6.133], [1.083, 5.178, 8.719], [6.45, 5.825, 8.25], [5.37, 0.556, 8.28], [7.022, 2.053, 21.605], [0.158, 9.828, 13.0], [7.578, 4.272, 23.863], [9.158, 7.808, 21.531], [7.64, 6.603, 21.482], [2.839, 5.411, 21.979], [7.579, 8.052, 25.242], [0.584, 6.806, 23.661], [4.079, 4.277, 23.873], [5.829, 5.388, 24.146], [4.077, 8.055, 25.248], [6.182, 0.279, 21.969], [5.829, 0.144, 24.155], [0.579, 4.276, 23.872], [9.328, 1.507, 25.635], [1.866, 2.681, 17.25], [2.328, 1.511, 25.642], [4.078, 2.807, 25.266], [5.829, 1.509, 25.632], [0.281, 8.669, 21.915], [4.289, 7.548, 21.673], [3.197, 3.892, 19.291], [2.329, 9.204, 25.679], [2.329, 3.956, 25.686], [5.501, 3.212, 21.58], [8.861, 1.2, 17.904], [9.325, 3.952, 25.684], [0.582, 9.53, 23.863], [4.071, 1.558, 23.679], [8.099, 5.562, 19.651], [2.327, 6.761, 25.626], [9.981, 2.661, 15.902], [7.577, 1.554, 23.677], [8.958, 2.598, 21.138], [1.464, 8.796, 15.163], [5.682, 5.797, 21.961], [3.948, 6.575, 19.933], [9.964, 4.354, 20.468], [7.021, 0.837, 15.931], [4.067, 6.806, 23.662], [2.43, 10.152, 20.124], [0.581, 8.054, 25.247], [5.831, 9.2, 25.674], [2.329, 0.15, 24.16], [7.579, 9.526, 23.856], [5.436, 10.324, 18.133], [8.18, 9.728, 19.688], [4.077, 9.531, 23.863], [6.622, 1.636, 17.702], [0.579, 2.807, 25.267], [4.252, 4.592, 20.903], [9.33, 6.757, 25.614], [6.242, 9.85, 20.145], [9.329, 5.387, 24.146], [2.328, 5.394, 24.151], [2.113, 7.134, 19.406], [3.243, 1.193, 19.174], [5.832, 3.953, 25.685], [9.138, 5.254, 22.052], [1.897, 0.186, 21.973], [5.827, 6.76, 25.613], [0.58, 1.559, 23.68], [7.579, 2.805, 25.263], [0.977, 3.404, 21.17], [9.638, 10.431, 22.094], [9.328, 9.197, 25.672], [0.339, 6.053, 19.583], [0.274, 1.593, 21.552], [9.33, 0.144, 24.156], [6.28, 8.094, 21.216], [7.577, 6.8, 23.659], [9.782, 9.915, 18.67], [9.426, 10.191, 15.516], [4.817, 2.552, 17.415], [1.459, 1.011, 14.628], [5.724, 9.228, 12.8], [6.304, 6.639, 12.922], [7.047, 5.042, 18.298], [0.633, 0.449, 17.252], [2.238, 8.006, 21.401], [6.485, 7.727, 16.745], [7.455, 3.513, 17.751], [3.277, 2.598, 18.199], [5.661, 4.861, 19.111], [9.59, 8.136, 17.699], [1.512, 6.736, 17.476], [10.336, 6.577, 17.828], [6.97, 7.966, 12.445], [7.288, 8.745, 15.5], [2.857, 8.871, 18.448], [9.526, 5.488, 16.987], [0.697, 8.838, 19.834], [6.753, 6.018, 16.775], [4.109, 9.479, 17.311], [6.686, 8.111, 18.299], [0.547, 0.8, 19.755], [6.652, 1.422, 19.711], [0.556, 10.098, 14.61], [10.205, 3.348, 18.619], [10.455, 2.1, 17.384], [4.79, 8.066, 16.45], [4.24, 9.415, 20.675]]}, "structure_after_r2SCAN": {"cell_angstrom": [10.5, 10.5, 31.0], "elements": "O O Si Si Si Si O Si O O O Si O O O O O O O O Si Si Si Si O O O O O O O Si O O O O O O Si O Si O O O Si Si Si Si O O Si Si Si O O O Si O O O O O O Si Si Si O O O O O O Hf O O O Hf O Hf O O Hf Hf O Hf O O O O Hf O Hf Hf O O O O O O O O O O O O O O O O Hf O O Hf Hf O Hf O O O O Hf Hf Hf O Hf Hf Hf Hf O O O O O O Hf O O O O Hf Hf O O Hf O O O O O V O O V O V O O O V V O O O O O V O O O Tc O Tc O O", "tags": "010000111110011101010010010000100010011011011011111011111011000100110000112111222221222122211122112221212111111212222112121212211211222112112121111111111111111111111111111111", "positions_angstrom": [[1.488, 1.186, 7.114], [3.66, 1.502, 9.995], [5.208, 3.607, 6.458], [2.001, 6.512, 8.679], [0.108, 1.765, 7.808], [2.524, 10.424, 6.888], [0.267, 3.751, 11.216], [8.062, 1.028, 12.152], [3.418, 3.293, 11.861], [3.914, 0.612, 12.434], [6.922, 2.165, 12.123], [10.142, 4.735, 8.108], [2.964, 9.984, 8.407], [9.753, 8.769, 10.48], [4.741, 9.642, 10.4], [8.052, 0.38, 13.634], [0.076, 7.246, 5.314], [8.896, 8.081, 12.84], [6.92, 10.474, 6.327], [7.265, 7.955, 10.688], [5.449, 0.636, 6.66], [6.545, 5.991, 6.6], [4.16, 4.718, 11.702], [3.738, 6.014, 6.323], [5.057, 3.62, 8.074], [6.628, 3.801, 10.077], [7.717, 6.801, 5.844], [5.443, 2.107, 5.981], [2.614, 6.814, 5.49], [1.752, 9.341, 5.956], [2.303, 7.146, 10.124], [5.653, 4.68, 9.138], [9.348, 0.839, 7.299], [1.266, 7.563, 7.683], [4.099, 11.474, 16.44], [9.539, 5.99, 7.288], [3.376, 6.123, 7.908], [3.419, 8.466, 12.251], [9.499, 4.721, 10.914], [9.103, 8.836, 6.429], [4.485, 9.644, 12.009], [0.154, 1.727, 9.423], [10.342, 3.314, 7.328], [9.521, 1.605, 11.846], [6.846, 3.716, 11.675], [9.23, 7.217, 6.244], [3.174, 1.748, 11.52], [8.298, 10.913, 15.224], [4.496, 5.18, 10.169], [9.137, 4.465, 9.352], [0.266, 2.144, 10.989], [4.172, 0.146, 9.286], [2.494, 7.253, 11.738], [8.288, 4.392, 11.938], [9.842, 6.26, 11.082], [1.03, 7.619, 12.336], [10.04, 7.717, 11.723], [7.96, 9.428, 8.524], [1.593, 1.492, 11.588], [7.759, 10.453, 10.987], [6.523, 4.466, 6.032], [3.907, 4.44, 5.895], [3.986, 0.092, 6.141], [8.213, 9.183, 10.088], [1.427, 7.761, 6.066], [8.323, 10.082, 7.097], [5.603, 4.442, 12.416], [3.184, 5.876, 12.283], [5.176, 6.732, 6.133], [1.083, 5.178, 8.719], [6.45, 5.825, 8.25], [5.37, 0.556, 8.28], [7.665, 2.992, 21.696], [0.66, 10.093, 13.24], [8.223, 5.261, 23.965], [9.792, 8.769, 21.636], [8.272, 7.566, 21.581], [3.464, 6.401, 22.09], [8.223, 9.042, 25.344], [1.228, 7.795, 23.763], [4.723, 5.266, 23.975], [6.474, 6.377, 24.248], [4.721, 9.044, 25.35], [6.821, 1.235, 22.09], [6.473, 1.133, 24.257], [1.223, 5.265, 23.974], [9.973, 2.496, 25.737], [2.512, 3.559, 17.364], [2.972, 2.5, 25.744], [4.723, 3.796, 25.368], [6.473, 2.498, 25.734], [0.914, 9.609, 22.044], [4.926, 8.492, 21.778], [3.855, 4.747, 19.434], [2.973, 10.193, 25.781], [2.973, 4.945, 25.787], [6.152, 4.147, 21.721], [9.493, 2.13, 17.994], [9.969, 4.941, 25.786], [1.226, 10.519, 23.964], [4.715, 2.547, 23.781], [8.706, 6.489, 19.76], [2.972, 7.75, 25.728], [10.659, 3.616, 15.984], [8.222, 2.543, 23.779], [9.599, 3.545, 21.227], [2.0, 9.636, 15.561], [6.318, 6.743, 22.059], [4.565, 7.495, 20.047], [10.554, 5.303, 20.56], [7.555, 1.585, 16.022], [4.711, 7.795, 23.764], [3.058, 11.071, 20.26], [1.225, 9.043, 25.349], [6.475, 10.189, 25.776], [2.973, 1.139, 24.262], [8.223, 10.516, 23.958], [6.092, 11.212, 18.238], [8.774, 10.609, 19.726], [4.721, 10.52, 23.964], [7.362, 2.485, 17.799], [1.223, 3.796, 25.369], [4.883, 5.518, 21.057], [9.974, 7.746, 25.716], [6.86, 10.783, 20.28], [9.973, 6.376, 24.248], [2.973, 6.383, 24.253], [2.724, 8.053, 19.528], [3.934, 2.075, 19.266], [6.476, 4.942, 25.787], [9.78, 6.222, 22.15], [2.552, 1.175, 22.084], [6.471, 7.748, 25.715], [1.225, 2.548, 23.782], [8.223, 3.794, 25.365], [1.59, 4.38, 21.243], [10.287, 11.402, 22.182], [9.972, 10.186, 25.774], [0.933, 7.005, 19.68], [0.928, 2.557, 21.631], [9.974, 1.133, 24.257], [6.919, 9.065, 21.406], [8.221, 7.789, 23.76], [10.407, 10.861, 18.78], [9.901, 11.054, 15.509], [5.497, 3.446, 17.552], [1.905, 1.676, 14.464], [5.87, 9.317, 12.784], [6.542, 6.733, 13.016], [7.621, 5.931, 18.437], [1.183, 1.341, 17.248], [2.884, 8.986, 21.506], [6.936, 8.507, 16.979], [8.073, 4.417, 17.894], [3.985, 3.483, 18.323], [6.269, 5.711, 19.303], [10.26, 9.094, 17.8], [2.17, 7.622, 17.608], [10.974, 7.524, 17.906], [7.128, 8.068, 12.455], [7.893, 9.445, 15.846], [3.473, 9.799, 18.597], [10.142, 6.456, 17.061], [1.304, 9.793, 19.977], [7.197, 6.801, 16.894], [4.705, 10.435, 17.451], [7.146, 8.832, 18.552], [1.223, 1.769, 19.815], [7.292, 2.333, 19.818], [1.054, 10.75, 14.727], [10.785, 4.278, 18.657], [11.175, 3.046, 17.447], [5.294, 8.986, 16.588], [4.882, 10.347, 20.781]]}, "run_times": ["melt and quench of 2 cells with the learned potential PET-MAD, 64 runs (174 atoms): 2,580 to 5,944 s each on 4 vCPUs (AMD EPYC, Intel Xeon).", "r²SCAN relaxation, 127 runs (174 atoms): 127 to 1,290 s each on 16 vCPUs (AMD EPYC, Intel Xeon).", "HSE06 single point, 4 runs (174 atoms): 1,443 to 2,003 s each on 16 vCPUs (Intel Xeon)."]}